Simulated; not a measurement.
{"formula": "C12H13BrO2", "space_group": "C2", "property": "band gap under pressure", "method": {"name": "r²SCAN+rVV10, from cells of slightly less and more volume with the shape and atoms relaxed, at 0 K", "program": "dft", "known_error": "In our tests of r²SCAN on nine mostly stiff crystals without moments, the gap's dE/d ln V was on average 1.0 eV from the measured one and its dE/dP 7 meV per GPa, though a soft crystal's error per GPa can be many times that."}, "notes": ["Its molecules, chains or layers are only weakly bound to one another, so the modulus, and any slope per GPa, is rough.", "The remaining notes are on the crystal's structure and ground state.", "In a crystal of molecules, the gap in r²SCAN+rVV10 was typically 35 to 45% narrower than by G₀W₀ in our tests."], "values": {"gap_slope_with_pressure_meV_per_GPa": -89.8, "gap_slope_with_log_volume_eV": 1.1, "least_direct_gap_slope_with_log_volume_eV": 1.08, "hydrostatic_bulk_modulus_GPa": 12.3}, "structure": {"cell": {"a": 18.043, "b": 5.302, "c": 11.349, "beta": 102.22}, "sites": [["C", "4c", 0.0342, 0, 0.31], ["C", "4c", 0.0456, 0.8088, 0.2153], ["C", "4c", 0.0772, 0.94, 0.4374], ["C", "4c", 0.0999, 0.476, 0.0272], ["C", "4c", 0.1039, 0.4017, 0.9115], ["C", "4c", 0.1291, 0.7838, 0.2015], ["C", "4c", 0.134, 0.6992, 0.0767], ["C", "4c", 0.1427, 0.553, 0.845], ["C", "4c", 0.162, 0.9124, 0.4515], ["C", "4c", 0.1712, 0.6016, 0.2958], ["C", "4c", 0.1721, 0.8468, 0.0073], ["C", "4c", 0.1767, 0.7767, 0.8907], ["H", "4c", 0.0264, 0.0135, 0.6908], ["H", "4c", 0.0114, 0.8636, 0.1274], ["H", "4c", 0.024, 0.6241, 0.2352], ["H", "4c", 0.0521, 0.1862, 0.2844], ["H", "4c", 0.0555, 0.7667, 0.4703], ["H", "4c", 0.0675, 0.091, 0.4981], ["H", "4c", 0.0702, 0.3566, 0.0797], ["H", "4c", 0.0782, 0.2271, 0.8741], ["H", "4c", 0.156, 0.9695, 0.2178], ["H", "4c", 0.1868, 0.0596, 0.4047], ["H", "4c", 0.1904, 0.9145, 0.5461], ["H", "4c", 0.1989, 1.0207, 0.0443], ["H", "4c", 0.2077, 0.8909, 0.8382], ["O", "4c", 0.1825, 0.6657, 0.4119], ["O", "4c", 0.193, 0.3951, 0.2714], ["Br", "4c", 0.1507, 0.4467, 0.6877]], "relaxed_in": "r²SCAN+rVV10", "starting_structure": "a measured one from the Crystallography Open Database"}, "ground_state": {"method": "r²SCAN+rVV10", "program": "dft", "energy_above_hull_meV_per_atom": 172, "band_gap_eV": 4.25, "magnetic_order": "none"}, "notes_on_the_results": {"notes": ["With 2% less and more volume (steps of 0.02 in ln V), and the shape and atoms relaxed, the pressure changes by +0.27 and −0.23 GPa, which is a bulk modulus of 12.3 GPa. Each 1% of volume changes a by 0.27%, b by 0.51% and c by 0.19%, and the angles too.", "The r²SCAN+rVV10 gap changes by −23 meV when squeezed and by +21 meV when stretched, so dE/d ln V is 1.10 eV and dE/dP is −89.8 meV per GPa.", "The least direct gap changes by −22 meV when squeezed and by +21 meV when stretched, so its dE/d ln V is 1.08 eV and its dE/dP is −88.1 meV per GPa.", "The remaining notes are on the crystal's structure and ground state.", "Its volume ends 7% smaller than in the measured structure from which it began. The calculation leaves out thermal and zero-point expansion."]}, "run_times": {"this_property": ["r²SCAN+rVV10 relaxation in a fixed cell, 7 runs (56 atoms, 80 k-points): from 24 s (1 step) to 3.5 min (9 steps) on 16 vCPUs (Intel Xeon), summing to 11 min.", "r²SCAN+rVV10 single point with band energies, 3 runs (56 atoms, 25 k-points, bands at 26 k-points): 16 to 29 s each on 16 vCPUs (Intel Xeon), summing to 68 s.", "Together these used 3.4 vCPU-hours."]}}